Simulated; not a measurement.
{"series": "Exchange of Br in NiBr2 with a co-reactant, in the gas", "what_changes": "the co-reactant", "about": "These values are gathered from the members' own records, and the series may have further members that aren't given here. A pair of members is compared in the methods that have both. The methods disagree on it if two put it in opposite orders, each by more than any stated margin, and it's otherwise too close to tell if one is within that margin. Signs are counted likewise. A percentage is null where the mean size is within the margin. Agreement between methods doesn't show that they're right.", "quantities": [{"quantity": "the reaction's enthalpy at 298 K, in kJ/mol", "methods_and_checks": ["Single points, in Gaussian bases, on PBE0-D3(BJ) structures, with shared vibrational and spin–orbit terms. CCSD(T) is in a triple-zeta basis, with MP2's correction to quadruple zeta. A member may never have been made. The check that follows covers only the members that are marked as within it. On 30 measured exchange enthalpies (nearly all the mean, per ligand, of replacing all of a centre's halides, methyls or hydrides with HF or water), ωB97M-V is off by a mean of 5 kJ/mol (11%), and passes the marks that were set beforehand."], "members": [{"member": "H2, which leaves H on the centre and gives H–Br", "note": "The DFT code warned of NiBr2 in CCSD(T) (reference not lowest), so that method's value is less sure. Its own record has more doubts.", "ωB97M-V": 143.9, "PBE0-D3(BJ)": 149.0, "r²SCAN-D4": 162.4, "ωB97M(2)": 157.2, "CCSD(T)": 151.6}, {"member": "SiH4, which leaves H on the centre and gives SiH3–Br", "note": "The DFT code warned of NiBr2 in CCSD(T) (reference not lowest), so that method's value is less sure. Its own record has more doubts.", "ωB97M-V": 73.0, "PBE0-D3(BJ)": 77.7, "r²SCAN-D4": 87.5, "ωB97M(2)": 85.9, "CCSD(T)": 80.8}, {"member": "NH3, which leaves NH2 on the centre and gives H–Br", "note": "The DFT code warned of NiBr2 in CCSD(T) (reference not lowest), so that method's value is less sure. The DFT code warned of NiBr(NH2) in CCSD(T) (large singles), so that method's value is less sure.", "ωB97M-V": 95.2, "PBE0-D3(BJ)": 96.7, "r²SCAN-D4": 99.2, "ωB97M(2)": 93.8, "CCSD(T)": 91.5}], "agreement": {"margin": 4.0, "all methods": {"on_each_member's_sign": {"agree": 3, "disagree": 0}, "on_each_pair's_order": {"agree": 3, "disagree": 0}}, "PBE0-D3(BJ) against ωB97M-V": {"on_each_member's_sign": {"agree": 3, "disagree": 0}, "on_each_pair's_order": {"agree": 3, "disagree": 0}, "mean_difference": 3.77, "mean_absolute_difference_as_percent_of_the_mean_size": 3.6, "mean_absolute_difference_in_changes_between_members_as_percent_of_their_mean_size": 5.1}, "r²SCAN-D4 against ωB97M-V": {"on_each_member's_sign": {"agree": 3, "disagree": 0}, "on_each_pair's_order": {"agree": 3, "disagree": 0}, "mean_difference": 12.3, "mean_absolute_difference_as_percent_of_the_mean_size": 11.9, "mean_absolute_difference_in_changes_between_members_as_percent_of_their_mean_size": 20.5}, "ωB97M(2) against ωB97M-V": {"on_each_member's_sign": {"agree": 3, "disagree": 0}, "on_each_pair's_order": {"agree": 3, "disagree": 0}, "mean_difference": 8.27, "mean_absolute_difference_as_percent_of_the_mean_size": 8.8, "mean_absolute_difference_in_changes_between_members_as_percent_of_their_mean_size": 20.7}, "CCSD(T) against ωB97M-V": {"on_each_member's_sign": {"agree": 3, "disagree": 0}, "on_each_pair's_order": {"agree": 3, "disagree": 0}, "mean_difference": 3.93, "mean_absolute_difference_as_percent_of_the_mean_size": 6.2, "mean_absolute_difference_in_changes_between_members_as_percent_of_their_mean_size": 16.2}}}, {"quantity": "the saddle point's enthalpy over the separate reactants at 298 K, in kJ/mol", "methods_and_checks": ["Single points, in Gaussian bases, on PBE0-D3(BJ) structures, with shared vibrational and spin–orbit terms. CCSD(T) is in a triple-zeta basis, with MP2's correction to quadruple zeta. A member may never have been made. The check that follows covers only the members that are marked as within it. A check on 9 measured activation energies (of β-hydride elimination from alkyls of B, Al and Ga, and of the decay of SiH4, Si2H6 and GeH4) missed its marks, as only 5 gave a saddle in PBE0. With ωB97M-V added for such saddles, 9 of the same cases give one, and ωB97M-V is off by a mean of 10 kJ/mol (6.3%), and most on Si2H6, whose saddle lies under its products. Its changes between like molecules are 83% off, and too few are clear for a verdict. Any complex of the two reactants isn't calculated here. Where a Lewis acid meets a base such as NH3 or H2O, the barrier from their complex can be higher by 100 kJ/mol or more."], "members": [{"member": "H2, which leaves H on the centre and gives H–Br", "note": "In enthalpy the saddle lies below the separate products, so parting those takes more than this barrier. Oxidative addition followed by reductive elimination, a common path on a centre with d electrons to spare, wasn't searched. The DFT code warned of NiBr2 in CCSD(T) (reference not lowest), so that method's value is less sure. CCSD(T) is unsure for the saddle, whose T1 diagnostic is 0.042. Its own record has more doubts.", "ωB97M-V": 118.8, "PBE0-D3(BJ)": 117.3, "r²SCAN-D4": 124.9, "ωB97M(2)": 126.1, "CCSD(T)": 124.8}, {"member": "SiH4, which leaves H on the centre and gives SiH3–Br", "note": "In enthalpy the saddle lies below the separate products, so parting those takes more than this barrier. Oxidative addition followed by reductive elimination, a common path on a centre with d electrons to spare, wasn't searched. The DFT code warned of NiBr2 in CCSD(T) (reference not lowest), so that method's value is less sure. CCSD(T) is unsure for the saddle, whose T1 diagnostic is 0.060. The DFT code warned of the saddle in CCSD(T) (other roots), so that method's value is less sure. Its own record has more doubts.", "ωB97M-V": 61.5, "PBE0-D3(BJ)": 49.6, "r²SCAN-D4": 51.5, "ωB97M(2)": 61.6, "CCSD(T)": 75.4}, {"member": "NH3, which leaves NH2 on the centre and gives H–Br", "note": "In enthalpy the saddle lies below the separate products, so parting those takes more than this barrier. The DFT code warned of NiBr2 in CCSD(T) (reference not lowest), so that method's value is less sure. Its own record has more doubts.", "ωB97M-V": 89.6, "PBE0-D3(BJ)": 75.4, "r²SCAN-D4": 74.7, "ωB97M(2)": 91.7}], "agreement": {"margin": 4.0, "all methods": {"on_each_member's_sign": {"agree": 3, "disagree": 0}, "on_each_pair's_order": {"agree": 3, "disagree": 0}}, "PBE0-D3(BJ) against ωB97M-V": {"on_each_member's_sign": {"agree": 3, "disagree": 0}, "on_each_pair's_order": {"agree": 3, "disagree": 0}, "mean_difference": -9.2, "mean_absolute_difference_as_percent_of_the_mean_size": 10.2, "mean_absolute_difference_in_changes_between_members_as_percent_of_their_mean_size": 22.2}, "r²SCAN-D4 against ωB97M-V": {"on_each_member's_sign": {"agree": 3, "disagree": 0}, "on_each_pair's_order": {"agree": 3, "disagree": 0}, "mean_difference": -6.27, "mean_absolute_difference_as_percent_of_the_mean_size": 11.5, "mean_absolute_difference_in_changes_between_members_as_percent_of_their_mean_size": 36.6}, "ωB97M(2) against ωB97M-V": {"on_each_member's_sign": {"agree": 3, "disagree": 0}, "on_each_pair's_order": {"agree": 3, "disagree": 0}, "mean_difference": 3.17, "mean_absolute_difference_as_percent_of_the_mean_size": 3.5, "mean_absolute_difference_in_changes_between_members_as_percent_of_their_mean_size": 12.6}, "CCSD(T) against ωB97M-V": {"on_each_member's_sign": {"agree": 2, "disagree": 0}, "on_each_pair's_order": {"agree": 1, "disagree": 0}, "mean_difference": 9.95, "mean_absolute_difference_as_percent_of_the_mean_size": 11.0, "mean_absolute_difference_in_changes_between_members_as_percent_of_their_mean_size": 13.8}}}]}